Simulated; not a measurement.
{"material": "amorphous Ta₆₀La₂₄Al₁₆ oxide", "nominal_atomic_percent": {"Al": 5.16, "La": 7.74, "O": 67.74, "Ta": 19.35}, "how_its_cells_were_made": "The learned potential PET-MAD-S 1.6 cooled 6 melts of about 99 atoms (starting temperature 3900 to 4400 K) at 85 to 97 K/ps, with its pressure corrected to DFT's, to 45% of their starting temperature, and then to 300 K in a few ps. VASP, in r²SCAN+rVV10 without spin, then relaxed each glass's atoms and volume at 0 K. Springs kept the hot anions from pairing. So fast a quench leaves more disorder than a real glass has, and the composition may really crystallise or unmix.", "cell": "Number 6 of 6. One cell's values scatter about the glass's.", "atoms_in_the_cell": {"Al": 6, "La": 7, "O": 67, "Ta": 19}, "structure": {"method": "A learned potential's quench, last relaxed in r²SCAN+rVV10 by our DFT code.", "cubic_cell_side_angstrom": 11.103, "positions_angstrom": {"Al": [[10.82, 10.84, 2.18], [6.83, 6.98, 3.19], [9.95, 9.68, 4.33], [2.8, 1.22, 10.24], [5.39, 5.68, 10.32], [10.74, 1.29, 11.03]], "La": [[9.94, 5.9, 4.71], [7.3, 8.62, 9.73], [10.21, 5.8, 9.89], [5.24, 0.86, 7.96], [4.43, 7.76, 5.97], [2.63, 10.85, 3.77], [4.12, 3.6, 2.03]], "O": [[7.66, 10.76, 8.74], [7.43, 2.74, 4.47], [5.75, 7.6, 2.0], [2.58, 0.38, 8.63], [0.79, 1.58, 6.56], [6.75, 8.21, 4.49], [4.64, 9.89, 4.89], [3.15, 4.97, 7.38], [8.57, 6.86, 2.93], [2.06, 3.81, 5.56], [0.21, 6.83, 7.36], [1.73, 1.94, 3.77], [8.49, 4.3, 10.1], [5.95, 4.47, 0.37], [2.77, 2.93, 10.7], [1.35, 10.06, 1.81], [2.03, 10.0, 6.81], [10.39, 10.53, 0.31], [0.14, 10.75, 3.94], [2.96, 9.11, 10.53], [3.65, 5.45, 10.29], [6.43, 7.79, 7.5], [4.08, 9.94, 1.94], [2.0, 8.59, 4.69], [3.85, 6.63, 4.1], [9.94, 1.75, 4.8], [0.25, 7.87, 0.26], [10.85, 3.92, 3.53], [1.34, 0.62, 10.9], [1.06, 4.65, 8.81], [10.88, 4.24, 6.25], [3.67, 1.4, 6.02], [8.48, 3.46, 1.64], [9.74, 9.28, 2.53], [8.57, 1.93, 7.18], [5.9, 9.81, 0.22], [10.76, 10.03, 6.75], [2.29, 4.93, 2.53], [8.79, 7.53, 0.14], [10.61, 1.5, 1.81], [8.86, 1.61, 10.83], [6.88, 2.21, 9.41], [4.44, 0.72, 10.51], [8.0, 5.13, 5.98], [8.48, 10.58, 4.73], [2.98, 7.49, 1.64], [8.57, 6.68, 8.5], [3.89, 1.34, 2.11], [0.27, 7.01, 2.92], [10.33, 8.19, 5.18], [11.03, 3.15, 11.07], [6.29, 1.92, 1.08], [5.6, 5.72, 6.1], [10.27, 5.45, 1.19], [4.58, 3.66, 4.42], [4.66, 9.67, 8.16], [6.55, 0.37, 5.88], [0.86, 9.64, 9.13], [10.5, 0.97, 9.02], [3.73, 2.76, 8.28], [6.48, 5.28, 3.44], [2.57, 7.79, 7.58], [5.4, 7.4, 10.48], [6.1, 5.21, 8.81], [6.39, 10.9, 2.81], [1.33, 6.36, 5.26], [5.75, 3.15, 6.61]], "Ta": [[5.23, 0.35, 1.16], [6.37, 4.3, 5.03], [8.24, 1.37, 5.43], [0.97, 9.6, 0.01], [2.9, 9.39, 8.59], [0.67, 0.16, 7.73], [1.25, 5.25, 6.84], [8.49, 1.25, 8.99], [4.52, 8.41, 0.9], [0.9, 8.39, 6.21], [7.41, 3.21, 0.03], [7.08, 6.07, 7.5], [6.43, 10.1, 4.45], [2.85, 4.16, 9.27], [10.33, 3.56, 1.66], [9.91, 7.49, 1.68], [0.53, 2.68, 4.89], [2.24, 6.65, 3.19], [3.84, 3.18, 6.22]]}}, "density": {"method": "The volume that VASP's r²SCAN+rVV10 gave after the learned potential's quench.", "known_error": "It was 4% from the measured density (root mean square) in 45 oxide glasses and dense films.", "g_per_cm3": 6.85}, "thermal_conductivity": {"method": "Calculated by the harmonic theory of Allen and Feldman, in r²SCAN+rVV10 without spin, by our plane-wave PAW DFT code. That relaxed the cell's atoms again at its volume, to 0.003 eV/Å, and found its force constants by perturbation theory, at 500 eV and Γ. They were interpolated to 4×4×4 wavevectors, with the long-ranged forces of the Born charges. A mode's diffusivity sums its couplings to the others by the heat flux, and we gave that sum's delta function a Gaussian's standard deviation of 1.1 meV, which is four spacings of the lower half of the modes. The modes have Bose–Einstein statistics, and the structure is frozen at every temperature. Anharmonicity, the long free paths of sound waves, any electrons' heat and a film's interfaces are left out.", "known_error": "It usually reads low, and it failed its check on films. For about 55 bulk oxide glasses at room temperature, it gave a median 0.8 of the measured value, and 0.65 to 1.1 for eight in ten. About a quarter of those were measured as diffusivities, which we multiplied by our own heat capacities. For 19 oxide and nitride films the median was 0.8 too, but that range was 0.5 to 1.6, and it predicted the changes between one laboratory's films no better than assuming none. In–Zn and In–Ga–Zn oxides read 0.45 to 0.75, and no oxide of Hf or Zr could be checked. Other temperatures are nearly unchecked, and the cold values can be much lower still, as Si₃N₄'s was at 100 K.", "at_300_k_w_per_m_k": 0.656, "along_x_y_and_z_at_300_k_w_per_m_k": [0.631, 0.683, 0.655], "by_temperature_w_per_m_k": {"100 K": 0.334, "150 K": 0.45, "200 K": 0.539, "250 K": 0.606, "300 K": 0.656, "400 K": 0.722, "500 K": 0.76, "600 K": 0.784}}, "dielectric_response": {"method": "Perturbation theory in r²SCAN+rVV10 by our DFT code, on a shifted 2×2×2 mesh, with the ions' part from the harmonic modes at Γ. One soft mode can dominate that part in a cell.", "known_error": "These weren't themselves checked against measurements. In 356 oxide cells both constants were a median 2% above those of a method in VASP, whose static constant erred by about 25% against measured oxides. That one was 1.6 to 1.8 times too high for five of nine films with much La or Zr, and only 0.4 to 0.6 of the four highest measured constants, those of Nb₂O₅, SrTa₂O₆, LaLuO₃ and a bismuth borate.", "electronic_dielectric_constant": 3.93, "static_dielectric_constant": 17.1, "mean_born_charges_e": {"Al": 3.05, "La": 4.42, "O": -2.32, "Ta": 5.59}}, "run_times": ["r²SCAN+rVV10 relaxation, perturbation theory with a field and Allen–Feldman sums in our DFT code (99 atoms): 631 s on 16 vCPUs (AMD EPYC)."]}